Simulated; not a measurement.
{"formula": "TiAl", "space_group": "Pnma", "property": "relaxed structure and formation energy", "method": {"name": "r²SCAN", "program": "dft", "known_error": "On alloys and other crystals with few anions or none in our tests, it missed measured formation enthalpies by 0.05 eV per atom and volumes by 1.5% on average. Its competing phases and elements may have used one too. Put on one zero, their energies agreed within 0.13 meV per atom in nine of ten, but about one magnetic run in fifty ended in another state."}, "notes": ["A learned potential took the relaxation's first steps, and DFT finished it. No distortion of lower symmetry was looked for, except any that an order of spins or orbitals brings, so the crystal may be unstable against one.", "The hull is built from a list of measured and predicted phases of these elements, in the same method. Most of those were relaxed by a learned potential and then loosely by DFT, which in a few left the potential's cell as it was.", "In our tests the cohesive energies of 22 transition metals missed by 0.4 eV per atom on average, and a compound carries its elements' errors in proportion.", "The states at the Fermi level are averaged over about 0.1 eV.", "The formation energy is relative to ω-Ti (lower in r²SCAN than its usual form) and fcc Al."], "caution": "Some of these results are doubtful; see the notes after them.", "values": {"formation_energy_eV_per_atom": -0.42, "energy_above_hull_meV_per_atom": 23, "cohesive_energy_eV_per_atom": 4.56, "band_gap_eV": 0.0, "states_at_fermi_level_per_eV_per_atom": 0.47, "unenhanced_sommerfeld_coefficient_mJ_per_K2_per_mol_of_atoms": 1.1, "density_g_per_cm3": 3.86, "volume_Å3_per_atom": 16.11, "magnetic_order": "antiferromagnetic", "kind_of_order_is_decided_in_this_method": false, "net_moment_μB_per_formula_unit": 0.0, "dimensions_of_bonding": 3, "is_polar": false, "nearest_neighbours_Å": {"Ti–Al": 2.73}, "neighbours": {"Ti": "8 Al at 2.73 to 3.10 Å and 4 Ti (2 at 2.90 and 2 at 2.96 Å) [anticuboctahedron]", "Al": "8 Ti at 2.73 to 3.10 Å and 4 Al (2 at 2.79 and 2 at 2.95 Å) [anticuboctahedron]"}, "lowest_mixture_of_other_formulas": [{"formula": "Ti4Al3", "space_group": "P6/mmm", "share_of_atoms": 0.583, "formation_energy_eV_per_atom": -0.397, "structure_is_by_analogy": true}, {"formula": "Ti2Al3", "space_group": "P4/m", "share_of_atoms": 0.417, "formation_energy_eV_per_atom": -0.459, "structure_is_by_analogy": true}], "energy_above_that_mixture_meV_per_atom": 2}, "measured": ["Measured on TiAl (phase not stated): band gap 0 eV (metallic, no gap).", "Measured on TiAl (P4/mmm): band gap 0 eV (metallic, no gap).", "Measured on TiAl (L1_0, P4/mmm): cohesive energy 4.51 eV per atom.", "Measured on TiAl (P4/mmm): density 3.8 g/cm³.", "Measured on TiAl (P4/mmm): density 3.76 g/cm³.", "Measured on TiAl (γ, P4/mmm): density 3.83 g/cm³.", "Measured on TiAl (P4/mmm): formation enthalpy -72.8 kJ/mol (298 K).", "Measured on TiAl (P4/mmm): formation enthalpy -73 kJ/mol, or -0.38 eV/atom.", "Measured on TiAl (P4/mmm): formation enthalpy -80.2 kJ/mol, or -0.4156 eV/atom."], "structure": {"cell": {"a": 5.245, "b": 4.499, "c": 5.462}, "sites": [["Ti", "4c", 0.1168, 0.25, 0.1248], ["Al", "4c", 0.0863, 0.25, 0.6263]], "relaxed_in": "r²SCAN", "before_relaxation": {"source": "a calculated one from the Open Quantum Materials Database", "space_group": "Pnma", "cell": {"a": 5.243, "b": 4.512, "c": 5.47}, "sites": [["Ti", "4c", 0.1169, 0.25, 0.1262], ["Al", "4c", 0.088, 0.25, 0.6278]]}}, "notes_on_the_results": {"notes": ["The crystal lies 23 meV per atom above another structure of this formula, one from the Materials Project in space group P4/mmm. That structure has a formation energy of −0.444 eV per atom and 16.1 Å³ per atom, and is listed with 2 atoms in its primitive cell. On its own mesh of k-points, that structure's gap is zero in r²SCAN. The Materials Project or the COD lists a sample in that space group.", "The magnetic order is undecided, since the lowest states are too close to rank with confidence. Only some starts reach its moments, and DFT often gives such a metal moments that the real one lacks, so this one's may not be real."]}, "run_times": {"relaxation_and_ground_state": ["The learned potential PET-MAD, first guess at the structure, which DFT may not use (8 atoms): 13 s on 4 vCPUs (Intel Xeon).", "r²SCAN single point, 13 runs (8 atoms): from 6 s (250 k-points, light settings) to 21 s (240 k-points, spin-polarised, light settings) on 4 vCPUs (AMD EPYC), summing to 2.6 min.", "r²SCAN single point, 9 runs (spin-polarised): from 7 s (16 atoms, 128 k-points, light settings) to 17 s (16 atoms, 120 k-points, light settings) on 16 vCPUs (AMD EPYC), summing to 98 s.", "r²SCAN relaxation, 3 runs (8 atoms, 300 k-points): from 9 s (5 steps) to 14 s (spin-polarised, 5 steps) on 16 vCPUs (AMD EPYC), summing to 33 s.", "r²SCAN single point (8 atoms, 240 k-points, spin-polarised, light settings): 51 s on 4 vCPUs (AMD EPYC).", "r²SCAN single point with band energies (8 atoms, 672 k-points, bands at 474 k-points, spin-polarised): 28 s on 16 vCPUs (AMD EPYC).", "Together these used 57 vCPU-minutes."]}}